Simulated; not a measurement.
{"series": "Hf(CH3)2*, on the clean faces of conductors", "what_changes": "the face", "about": "These values are gathered from the members' own records, and the series may have further members that aren't given here. A pair of members is compared in the methods that have both. The methods disagree on it if two put it in opposite orders, each by more than any stated margin, and it's otherwise too close to tell if one is within that margin. Signs are counted likewise. A percentage is null where the mean size is within the margin. Agreement between methods doesn't show that they're right.", "quantities": [{"quantity": "the energy of Hf(solid) + 2 CH4(g) → Hf(CH3)2* + H2(g), in eV", "methods_and_checks": ["Plane-wave PAW DFT. rev-vdW-DF2 made the structures and vibrations, from starts that learned potentials proposed, and r²SCAN+rVV10, optB88-vdW and RPBE are single points on those structures. optB88-vdW is close kin to rev-vdW-DF2, so their agreement shows little, and RPBE has no dispersion, so it binds large fragments too weakly. A star marks what is adsorbed. Each fragment is alone in its cell on a clean face, where a film that grows is crowded and rough. Energies are electronic, with no zero-point energy unless they say so. Against 9 binding energies of H, O and small molecules on Ru, Rh and Ir, derived from measurements, the mean absolute error was 0.33 eV (29% of the mean size) in rev-vdW-DF2, 0.49 (43%) in r²SCAN+rVV10, 0.33 (29%) in optB88-vdW and 0.29 (25%) in RPBE. In rev-vdW-DF2, all of them were too strong. RPBE's error is mostly that of NH₃ and two alkanes, which it binds too weakly or not at all. In rev-vdW-DF2, 7 differences between them of over 0.2 eV (0.61 on average) were 25% off, and 100% had the right sign. So rev-vdW-DF2 missed our pass mark (0.2 eV and 25%, with differences under 50% off and 85% right in sign). Trends between faces are barely tested. No measured case had a halogen, a precursor or a large ligand, or was on Mo or a compound. In all 26 whole reactions that were checked against tabulated enthalpies (of metal halides, carbonyls and RuO₄), all four methods put the way from the gaseous precursor to the film too far uphill, by a mean 1.6 to 1.9 eV a molecule (47% to 57% of the mean size). Their spread doesn't show this error, and how it's shared among the steps is unknown."], "members": [{"member": "HfN(100)", "rev-vdW-DF2": 0.65, "r²SCAN+rVV10": 0.41, "optB88-vdW": 0.49, "RPBE": 1.67}, {"member": "HfSi(210)", "rev-vdW-DF2": 0.41, "r²SCAN+rVV10": 0.34, "optB88-vdW": 0.4, "RPBE": 1.22}], "agreement": {"margin": 0.05, "all methods but RPBE": {"on_each_member's_sign": {"agree": 2, "disagree": 0}, "on_each_pair's_order": {"agree": 1, "disagree": 0}}, "all methods": {"on_each_member's_sign": {"agree": 2, "disagree": 0}, "on_each_pair's_order": {"agree": 1, "disagree": 0}}, "r²SCAN+rVV10 against rev-vdW-DF2": {"on_each_member's_sign": {"agree": 2, "disagree": 0}, "on_each_pair's_order": {"agree": 1, "disagree": 0}, "mean_difference": -0.155, "mean_absolute_difference_as_percent_of_the_mean_size": 29.2, "mean_absolute_difference_in_changes_between_members_as_percent_of_their_mean_size": 70.8}, "optB88-vdW against rev-vdW-DF2": {"on_each_member's_sign": {"agree": 2, "disagree": 0}, "on_each_pair's_order": {"agree": 1, "disagree": 0}, "mean_difference": -0.085, "mean_absolute_difference_as_percent_of_the_mean_size": 16.0, "mean_absolute_difference_in_changes_between_members_as_percent_of_their_mean_size": 62.5}, "RPBE against rev-vdW-DF2": {"on_each_member's_sign": {"agree": 2, "disagree": 0}, "on_each_pair's_order": {"agree": 1, "disagree": 0}, "mean_difference": 0.915, "mean_absolute_difference_as_percent_of_the_mean_size": 172.6, "mean_absolute_difference_in_changes_between_members_as_percent_of_their_mean_size": 87.5}}}]}